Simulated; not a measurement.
{"formula": "Y2IrAl", "space_group": "P2_1/m", "property": "Bader charges", "method": {"name": "r²SCAN, with Bader's analysis of the density", "program": "our DFT code", "known_error": "In our tests on over 100 crystals, our DFT code's and VASP's mean charges of an element differed by 0.01 e in the median, and by about 0.3 e at most, in perchlorates, where our DFT code's match a calculation with all the electrons."}, "notes": ["A Bader charge is not an oxidation state: in a salt it's usually smaller, and in an alloy it also counts how the atoms share the space.", "Our own script averages the atoms' charges, and gives any maximum of the density on a bond between two like atoms of a non-metal or metalloid to those atoms.", "Electrons between the atoms, as in an electride, count as an atom's unless the density has a maximum there.", "The values leave out spin–orbit coupling."], "structure": {"cell": {"a": 6.08, "b": 3.834, "c": 8.545, "beta": 109.44}, "sites": [["Y", "2e", 0.1932, 0.25, 0.4046], ["Y", "2e", 0.7382, 0.25, 0.9472], ["Ir", "2e", 0.1248, 0.25, 0.7884], ["Al", "2e", 0.6482, 0.25, 0.284]], "relaxed_in": "r²SCAN", "starting_structure": "a calculated one from the Alexandria database"}, "values": {"mean_charges_e": {"Y": 1.56, "Ir": -3.02, "Al": -0.1}, "mean_basin_volumes_Å3": {"Y": 17.3, "Ir": 36.0, "Al": 23.4}}, "ground_state": {"method": "r²SCAN", "program": "our DFT code", "energy_above_hull_meV_per_atom": 85, "magnetic_order": "none"}, "run_times": {"this_property": ["Our DFT code, r²SCAN single point with Bader charges (8 atoms, 486 k-points): 10 s on 16 vCPUs (AMD EPYC)."]}}